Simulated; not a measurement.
{"formula": "C4H12I4PtS2", "space_group": "P2_1/c", "property": "Bader charges", "method": {"name": "r²SCAN+rVV10, with Bader's analysis of the density", "program": "our DFT code", "known_error": "In our tests on over 100 crystals, our DFT code's and VASP's mean charges of an element differed by 0.01 e in the median, and by about 0.3 e at most, in perchlorates, where our DFT code's match a calculation with all the electrons."}, "notes": ["A Bader charge is not an oxidation state: in a salt it's usually smaller, and in an alloy it also counts how the atoms share the space.", "Our own script averages the atoms' charges, and gives any maximum of the density on a bond between two like atoms of a non-metal or metalloid to those atoms.", "The values leave out spin–orbit coupling."], "caution": "The crystal's structure or ground state is in some doubt; see the notes after the results.", "values": {"mean_charges_e": {"Pt": 0.24, "C": -0.17, "H": 0.08, "S": 0.16, "I": -0.22}, "mean_basin_volumes_Å3": {"Pt": 18.1, "C": 10.4, "H": 6.1, "S": 18.6, "I": 44.0}}, "structure": {"cell": {"a": 7.5, "b": 7.318, "c": 13.433, "beta": 110.04}, "sites": [["Pt", "2a", 0, 0, 0], ["C", "4e", 0.2775, 0.2251, 0.4052], ["C", "4e", 0.2765, 0.1156, 0.5957], ["H", "4e", 0.202, 0.2758, 0.3258], ["H", "4e", 0.2058, 0.1068, 0.654], ["H", "4e", 0.3276, 0.0865, 0.4002], ["H", "4e", 0.3116, -0.0218, 0.5765], ["H", "4e", 0.3941, 0.1847, 0.9478], ["H", "4e", 0.4018, 0.2023, 0.6233], ["S", "4e", 0.1115, 0.2048, 0.4742], ["I", "4e", 0.1529, 0.6829, 0.3714], ["I", "4e", 0.3091, 0.5819, 0.6673]], "relaxed_in": "r²SCAN+rVV10", "starting_structure": "a measured one from the Crystallography Open Database"}, "ground_state": {"method": "r²SCAN+rVV10", "program": "our DFT code", "energy_above_hull_meV_per_atom": 13, "magnetic_order": "none"}, "notes_on_the_results": {"notes": ["The remaining notes are on the crystal's structure and ground state.", "Its volume ends 6% smaller than in the measured structure from which it began. The calculation leaves out thermal and zero-point expansion.", "In our tests on crystals of molecules, so narrow a gap in r²SCAN+rVV10 was typically 25 to 40% narrower than HSE06's."]}, "run_times": {"this_property": ["Our DFT code, r²SCAN+rVV10 single point with Bader charges (46 atoms, 60 k-points): 38 s on 16 vCPUs (Intel Xeon)."]}}